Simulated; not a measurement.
{"formula": "GeP2Se6", "space_group": "R3", "property": "lattice thermal conductivity", "of": {"temperature_K": 300}, "method": {"name": "the phonons' Boltzmann equation with three-phonon, four-phonon and isotope scattering, and wave-like tunnelling between branches, on forces from r²SCAN+rVV10", "program": "The DFT code, phono3py 4.13 and FourPhonon 1.3, with our own scripts for the force constants", "known_error": "In our test of r²SCAN+rVV10 near 300 K on 14 crystals of layers or chains, and none of molecules, it was typically a factor of 1.4 from the measured value, and mostly too high."}, "notes": ["The crystal is taken as perfectly ordered, and any mixing of its elements on one kind of site, as in a solid solution, would usually lower the conductivity, and greatly if their masses differ widely.", "The conductivity is a mean over directions, for the perfect lattice as it is at 0 K, whether or not that survives to this temperature.", "The force constants were fitted to the forces in 158 randomly displaced supercells, with Born charges found by perturbation theory with r²SCAN.", "Across weak bonds the value is the least sure: in three layered crystals, other random supercells moved it by 11 to 24%, and the ratio of the best direction to the worst by up to 37%.", "The strongest bonds set the cubic forces' share, which says little of a loosely held atom.", "The carriers' medians are weighted by the heat that each mode carries, and that of the free path needn't be the product of the other two. These medians follow whichever modes still carry the heat, so more scattering can raise them.", "The carriers' speed along a direction is only its part that way, and the figures that name no direction are of the mean.", "Branches are counted from the lowest at each wavevector.", "The phonons' mesh has 1,089 wavevectors, and a listed mode's share of the heat is that of all its equivalent wavevectors together. The modes nearest Γ also stand for the longer waves that the mesh misses, so their shares, and those of the lowest frequencies, depend on the mesh.", "Tunnelling between branches is in the conductivity, and is left out of the shares of the heat and of the medians.", "An element's sites are numbered in the order in which the structure lists them.", "Wavevectors q are in the reciprocal axes of the conventional cell."], "caution": "The crystal's structure or ground state is in some doubt; see the notes after the results.", "values": {"conductivity_W_per_m_K": 2.6, "conductivity_by_axis_W_per_m_K": {"a": 3.5, "b": 3.5, "c": 0.9}, "isotopically_pure_conductivity_W_per_m_K": 2.6, "conductivity_in_100_nm_grains_W_per_m_K": 1.7, "conductivity_by_axis_within_one_100_nm_grain_W_per_m_K": {"a": 2.3, "b": 2.3, "c": 0.58}, "frequency_below_which_heat_is_carried_in_100_nm_grains_cm-1": {"50%": 40, "90%": 82}, "percent_of_heat_by_the_lowest_three_branches_in_100_nm_grains": 85, "lattice_thermal_diffusivity_mm2_per_s": 1.7, "isochoric_heat_capacity_MJ_per_m3_K": 1.53, "heat_carriers": {"median_free_path_nm": 48, "median_speed_km_per_s": 2.0, "median_lifetime_ps": 19, "percent_of_heat_capacity_that_carries_half_the_heat": 0.86}, "heat_carriers_along_the_best_direction": {"median_speed_km_per_s": 1.8, "median_lifetime_ps": 18, "percent_of_heat_capacity_that_carries_half_the_heat": 0.56}, "heat_carriers_along_the_worst_direction": {"median_speed_km_per_s": 1.3, "median_lifetime_ps": 27, "percent_of_heat_capacity_that_carries_half_the_heat": 0.22}, "frequency_below_which_heat_is_carried_cm-1": {"50%": 35, "90%": 64}, "percent_of_heat_by_frequency_cm-1": {"0 to 20": 16, "20 to 30": 27, "30 to 40": 18, "40 to 50": 18, "50 to 60": 8, "60 to 70": 5, "70 to 80": 1, "80 to 90": 1, "90 to 100": 1, "over 100": 4}, "percent_of_heat_by_branch": {"1": 23, "2": 28, "3": 39, "4": 2, "5": 1, "6": 1, "7 to 27": 7}, "modes_that_carry_the_most_heat": [{"branch": 3, "at": "q = (1/11, 0, 0)", "equivalent_wavevectors": 6, "frequency_cm-1": 23, "speed_km_per_s": 4.0, "lifetime_ps": 57, "percent_of_heat": 6.5}, {"branch": 3, "at": "q = (0, 1/11, 1/3)", "equivalent_wavevectors": 6, "frequency_cm-1": 25, "speed_km_per_s": 3.7, "lifetime_ps": 37, "percent_of_heat": 3.3}, {"branch": 2, "at": "q = (1/11, 0, 0)", "equivalent_wavevectors": 6, "frequency_cm-1": 14, "speed_km_per_s": 2.4, "lifetime_ps": 75, "percent_of_heat": 3.2}, {"branch": 3, "at": "q = (1/11, 0, 1/3)", "equivalent_wavevectors": 6, "frequency_cm-1": 24, "speed_km_per_s": 3.7, "lifetime_ps": 35, "percent_of_heat": 3.1}, {"branch": 3, "at": "q = (1/11, 1/11, 0)", "equivalent_wavevectors": 6, "frequency_cm-1": 39, "speed_km_per_s": 3.6, "lifetime_ps": 30, "percent_of_heat": 2.2}, {"branch": 3, "at": "q = (1/11, 1/11, 1/3)", "equivalent_wavevectors": 6, "frequency_cm-1": 39, "speed_km_per_s": 3.5, "lifetime_ps": 28, "percent_of_heat": 1.9}, {"branch": 1, "at": "q = (1/11, 0, 1/3)", "equivalent_wavevectors": 6, "frequency_cm-1": 15, "speed_km_per_s": 2.0, "lifetime_ps": 65, "percent_of_heat": 1.7}, {"branch": 1, "at": "q = (0, 1/11, 1/3)", "equivalent_wavevectors": 6, "frequency_cm-1": 15, "speed_km_per_s": 2.0, "lifetime_ps": 60, "percent_of_heat": 1.6}], "heat_capacity_weighted_anharmonic_linewidth_percent_of_frequency": 1.7, "cubic_forces_at_classical_thermal_displacements_percent_of_harmonic": 17, "four_phonon_percent_of_heat_carrying_phonons_scattering": 8, "tunnelling_percent_of_conductivity": 3}, "structure": {"cell": {"a": 6.245, "c": 19.825}, "sites": [["Ge", "3a", 0, 0, 0], ["P", "3a", 0, 0, 0.2759], ["P", "3a", 0, 0, 0.3878], ["Se", "9b", 0.0048, 0.3181, 0.084], ["Se", "9b", 0.005, 0.6907, 0.9147]], "relaxed_in": "r²SCAN+rVV10", "starting_structure": "a calculated one from the Alexandria database"}, "ground_state": {"method": "r²SCAN+rVV10", "program": "dft", "energy_above_hull_meV_per_atom": 5, "magnetic_order": "none"}, "notes_on_the_results": {"notes": ["The conductivity would be 9% higher without four-phonon scattering, and 2% lower in the relaxation-time approximation.", "Our own correction for the longest sound waves, which phono3py's mesh samples poorly, gives 11% of the conductivity.", "The grains' walls are taken to scatter every phonon. The conductivity in grains includes 0.08 W/(m K) of tunnelling, which was calculated again with the walls' scattering added to the modes' widths. The values by axis within one grain include tunnelling.", "By the fitted force constants, the lowest optical mode at Γ is 60 cm⁻¹, with 97% of its kinetic energy on Se (52% on Se1 and 45% on Se2); and the lowest mode of the waves that double the cell, at q = (0, 0, 3/2), is 23 cm⁻¹, moving the atoms mostly perpendicular to c, with 76% of its kinetic energy on Se (39% on Se1 and 36% on Se2), 14% on Ge and 10% on P. Under 40 cm⁻¹ the fit can be off by tens of cm⁻¹, and can hide a weak instability. A mode can be low because its atoms are heavy, so these shares needn't show which atom is held most loosely.", "A separate calculation of its harmonic spectrum, by frozen waves, found no imaginary mode at its own wavevectors.", "The remaining notes are on the crystal's structure and ground state.", "At its size, the gap in r²SCAN+rVV10 is typically 20 to 40% too narrow, by our tests, and can be under half the real one."]}, "run_times": {"this_property": ["Drawing of randomly displaced supercells: 2 s on 4 vCPUs (AMD EPYC).", "r²SCAN+rVV10 single point, 156 runs: from 6 s (27 atoms, 12 k-points) to 25 s (45 atoms, 18 k-points) on 16 vCPUs, summing to 31 min.", "r²SCAN+rVV10 single point, 6 runs (27 atoms, 9 k-points): 21 to 30 s each on 4 vCPUs (AMD EPYC), summing to 2.7 min.", "r²SCAN DFPT permittivity and Born charges with their ground state (9 atoms, 196 k-points, further k-points of its own for the field's response): 92 s on 16 vCPUs (AMD EPYC).", "phono3py and FourPhonon, phonon Boltzmann transport with three-phonon scattering and randomly sampled four-phonon processes, after a fit of force constants to given forces (9 atoms, 1,089 three-phonon q-points): 3.7 min on 16 vCPUs (AMD EPYC).", "Together these used 9.9 vCPU-hours."]}}